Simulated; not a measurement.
{"fragment": "SiI3CH3", "formula": "SiCH3I3", "face": "NbSi₂(10-12)", "about": "Part of a network of reactions for the thermal atomic layer deposition of NbSi2 on itself. The slab was cut from the crystal at rev-vdW-DF2's lattice (a = 4.810, c = 6.607 Å), and is 7.6 Å thick, with its lowest 52% of atoms held and Si outermost. In rev-vdW-DF2 it had the lowest surface energy, by only 1 to 3%, of 24 endings of 6 low-index faces that aren't polar, each in its smallest cell, at chemical potentials midway between those of the film's equilibria with its two neighbouring solids. In rev-vdW-DF2's tests of this slab with Cl, CO and an adatom, a finer k-mesh than the energies' moved an energy of adsorption by up to 0.006 eV (0.5%), a wider cell (where the site was the same) by 0.01 eV (1.0%), and more held layers by 0.03 eV (2.5%), where the percentages are of those energies' mean size.", "method": "Plane-wave PAW DFT. rev-vdW-DF2 made the structures and vibrations, from starts that learned potentials proposed, and r²SCAN+rVV10, optB88-vdW and RPBE are single points on those structures. optB88-vdW is close kin to rev-vdW-DF2, so their agreement shows little, and RPBE has no dispersion, so it binds large fragments too weakly. A star marks what is adsorbed. Each fragment is alone in its cell on a clean face, where a film that grows is crowded and rough. Energies are electronic, with no zero-point energy unless they say so. The slab is Nb27Si60, with its lowest 45 atoms held, in a cell of 1.53 nm² by 27.5 Å, with a dipole correction. Its k-mesh is 2×2 shifted for structures and 3×3 shifted for energies, which are extrapolated from a Gaussian smearing of 0.2 eV. Each energy had a search for lower electronic states. rev-vdW-DF2's also tested for a magnet, and the other methods have spin only where it found one. Free molecules and solids were relaxed in rev-vdW-DF2 too, in cells and meshes of their own, and each method has one cutoff for them and the slab. Atoms count as bonded within 1.22 times the sum of their covalent radii plus 0.1 Å, and hollows of different stacking aren't told apart. Wavenumbers are with the slab held still, so by the reduced mass the stretch of a bond to one of its atoms is too low, by up to about half where that atom is much the lighter.", "search": "The learned potential PET-MAD relaxed 112 starts, which were made by bringing the free molecule down onto the face, so a form that lies behind a barrier isn't among them. It then tried 96 changes to the lowest. Another learned potential relaxed 144 more starts. DFT relaxed 5 of the proposed structures.", "known_errors": ["Against 9 binding energies of H, O and small molecules on Ru, Rh and Ir, derived from measurements, the mean absolute error was 0.33 eV (29% of the mean size) in rev-vdW-DF2, 0.49 (43%) in r²SCAN+rVV10, 0.33 (29%) in optB88-vdW and 0.29 (25%) in RPBE. In rev-vdW-DF2, all of them were too strong. RPBE's error is mostly that of NH₃ and two alkanes, which it binds too weakly or not at all. In rev-vdW-DF2, 7 differences between them of over 0.2 eV (0.61 on average) were 25% off, and 100% had the right sign. So rev-vdW-DF2 missed our pass mark (0.2 eV and 25%, with differences under 50% off and 85% right in sign). Trends between faces are barely tested. No measured case had a halogen, a precursor or a large ligand, or was on Mo or a compound.", "A random 75 early fragments were searched again, about three times as hard and from another seed. In rev-vdW-DF2 that found a state over 0.1 eV lower (3% of a mean formation energy) in 6 of them, by at most 0.8 eV. The larger ones among them had had about 50 to 65 starts on PET-MAD, where later ones have 112."], "adsorption_energy_eV": {"reaction": "SiI3CH3(g) → SiI3CH3*", "rev-vdW-DF2": -0.78, "r²SCAN+rVV10": -0.78, "optB88-vdW": -0.84, "RPBE": 0.37, "range": "1.21 eV, 175% of their mean size (0.06 eV without RPBE)", "signs": "differ, but only by RPBE's"}, "formation_energy_eV": {"reaction": "CH4(g) + SiH4(g) + 3 HI(g) → SiI3CH3* + 4 H2(g)", "rev-vdW-DF2": -2.74, "r²SCAN+rVV10": -2.81, "optB88-vdW": -2.85, "RPBE": -1.22, "range": "1.63 eV, 68% of their mean size (0.11 eV without RPBE)", "signs": "agree"}, "desorption": {"about": "Whole, by detailed balance with an ideal gas, assuming that every collision sticks with no barrier, on 15 sites a nm². It may react sooner. The adsorbate's atoms vibrate harmonically on a rigid slab, with imaginary modes and those under 50 cm⁻¹ raised to that, which understates the entropy of what is loosely bound.", "°C": [200, 300, 400], "rev-vdW-DF2_zero_point_change_on_adsorbing_eV": 0.01, "free_energy_of_adsorption_at_10_Pa_eV": {"rev-vdW-DF2": [0.58, 0.85, 1.11], "r²SCAN+rVV10": [0.58, 0.85, 1.11], "optB88-vdW": [0.52, 0.79, 1.05]}, "log10_rate_constant_per_s": {"rev-vdW-DF2": [9.7, 11.0, 11.8], "r²SCAN+rVV10": [9.8, 11.0, 11.9], "optB88-vdW": [9.1, 10.5, 11.4], "range": [0.7, 0.5, 0.5]}, "unbound_at_this_structure_or_too_weakly_bound_for_a_rate_in": ["RPBE"]}, "in_rev-vdW-DF2": {"bonded": "I to 1 Nb", "bonds_to_the_slab_Å": {"I8–Nb(s)": [3.06]}, "own_bonds_Å": {"C1–H2": 1.1, "C1–H3": 1.1, "C1–H4": 1.1, "C1–Si5": 1.87, "Si5–I6": 2.46, "Si5–I7": 2.47, "Si5–I8": 2.54}, "bader_charge_e": 0.02, "bader_charges_e": {"C1": -0.72, "H2": 0.04, "H3": 0.04, "H4": 0.04, "Si5": 1.87, "I6": -0.43, "I7": -0.44, "I8": -0.38}, "work_function_eV": {"clean": 4.98, "with_it": 4.09}, "d_band_centre_of_the_bonded_atoms_when_clean_eV": 0.64, "largest_move_of_a_slab_atom_Å": 0.12, "wavenumbers_cm-1": "13 19 27 30 33 61 69 77 112 140 143 172 220 334 369 695 765 777 1227 1393 1395 2947 3035 3037", "poses_and_their_eV_above_it_on_the_structures_mesh": [["I to 1 Nb", 0.0], ["I to 1 Nb", 0.04], ["I to 1 Nb (×2)", 0.06], ["I to 1 Nb", 0.09]], "structure_Å": "C1 0.00 0.00 5.48; H2 0.67 0.82 5.77; H3 -1.04 0.29 5.68; H4 0.24 -0.89 6.08; Si5 0.21 -0.39 3.67; I6 -1.30 -2.15 2.85; I7 2.55 -1.01 3.18; I8 -0.31 1.71 2.35; Nb(s) -0.35 1.10 -0.65"}, "run_times": ["a search for a fragment's poses with the learned potential PET-MAD (95 atoms): 640 s on 16 vCPUs (Intel Xeon).", "relaxations with a learned potential, and not DFT (95 atoms): 17 s on one shared H100.", "rev-vdW-DF2 relaxation of a slab, 7 runs (87 to 95 atoms): 33 to 501 s each on 16 vCPUs (AMD EPYC, Intel Xeon).", "rev-vdW-DF2 single point on a slab, with a search for lower electronic states, 3 runs (87 to 95 atoms): 26 to 355 s each on 16 vCPUs (AMD EPYC).", "r²SCAN+rVV10 single point on a slab, with a search for lower electronic states, 2 runs (87 to 95 atoms): 167 s each on 16 vCPUs (AMD EPYC).", "optB88-vdW single point on a slab, with a search for lower electronic states, 2 runs (87 to 95 atoms): 63 to 102 s each on 16 vCPUs (AMD EPYC).", "RPBE single point on a slab, with a search for lower electronic states, 2 runs (87 to 95 atoms): 44 to 49 s each on 16 vCPUs (AMD EPYC).", "rev-vdW-DF2 force constants of an adsorbate by finite differences in the DFT code, 2 runs (95 atoms): 342 to 901 s each on 16 vCPUs (AMD EPYC)."]}